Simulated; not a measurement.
{"formula": "HfRh", "space_group": "Pm-3m", "property": "relaxed structure and ground state", "method": {"name": "MS2", "program": "VASP 6.6.1", "in_general": "The crystal is relaxed with density functional theory in VASP, a plane-wave PAW code, using MS2, a meta-GGA functional, with spin. DFT starts from a learned potential's guess (PET-MAD or PET-OMat) where that lies near the starting structure, and from the starting structure too where the guess goes far. A few collinear magnetic orders are tried wherever a moment survives, and the relaxation keeps the starting symmetry unless such an order lowers it. All this is at 0 K, for perfectly ordered crystals, without zero-point energy, spin–orbit coupling, a Hubbard U or long-range dispersion forces. VASP gives the energies, forces and stresses, and our own optimiser moves the atoms and the cell, with the stress corrected for the finite cutoff. In our tests, runs on one structure settled in states up to 0.17 eV per atom apart, and volumes were up to 8% too small."}, "structure": {"cell": {"a": 3.229}, "sites": [["Hf", "1a", 0, 0, 0], ["Rh", "1b", 0.5, 0.5, 0.5]], "relaxed_in": "MS2", "starting_structure": "a measured one from the Crystallography Open Database", "before_relaxation": {"space_group": "Pm-3m", "cell": {"a": 3.227}, "sites": [["Hf", "1a", 0, 0, 0], ["Rh", "1b", 0.5, 0.5, 0.5]]}}, "values": {"volume_Å3_per_atom": 16.84, "density_g_per_cm3": 13.88, "formation_energy_eV_per_atom": -0.812, "band_gap_eV": 0.0, "magnetic_order": "none"}, "measured": ["Measured at an unlisted temperature: a = 3.227 Å (Zeitschrift für Metallkunde 55, 704, 1964; COD 1522742). The relaxed volume is 0.2% larger."], "notes_on_the_results": {"notes": ["Relaxed HfRh: space group Pm-3m, 2 atoms in the primitive cell, 16.84 Å³ per atom, 13.88 g/cm³", "Neighbours: Hf has 8 Rh at 2.80 Å and 6 Hf at 3.23 Å. Rh has 8 Hf at 2.80 Å and 6 Rh at 3.23 Å.", "Formation energy: −0.812 eV per atom, from hcp Hf (space group P6_3/mmc) and fcc Rh (space group Fm-3m).", "Magnetism: no moments.", "This is the lowest state found from six collinear starts. On the structure relaxed from parallel spins, rougher runs with fewer k-points give the states these energies in meV per Rh: parallel, −0.7; no moments, 0. With each relaxed and with the full k-points, the lowest of them loses its moments.", "Band gap (MS2): none, so it is a metal. The density of states at the Fermi level, averaged over about 0.1 eV, is 0.94 per eV per atom."]}, "run_times": {"this_calculation": ["VASP, MS2 single point, 9 runs (light settings): from 16 s (2 atoms, 1,372 k-points) to 7.0 min (4 atoms, 686 k-points, spin-polarised) on 4 vCPUs, summing to 21 min.", "The learned potential PET-OMat, finite-difference Hessian to precondition DFT's relaxation, 4 runs (2 atoms): 8 to 10 s each on 4 vCPUs, summing to 36 s.", "VASP, MS2 relaxation, 2 runs (2 atoms, 3 steps): 1.7 min (3,456 k-points) and 1.9 min (1,372 k-points) on 4 vCPUs.", "VASP, MS2 relaxation, 2 runs (2 atoms, 3,456 k-points, spin-polarised, 3 steps): 3.1 to 3.3 min each on 16 vCPUs (AMD EPYC).", "VASP, MS2 single point with band energies (2 atoms, 1,372 k-points, bands at 140 k-points): 1.9 min on 4 vCPUs (AMD EPYC).", "Together these used 3.5 vCPU-hours."]}}